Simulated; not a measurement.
{"formula": "Li3VF6", "space_group": "C2/c", "property": "magnetic ground state among collinear orders", "method": {"name": "r²SCAN+U (U = 1 eV on V)", "program": "dft", "known_error": "On oxides and halides with a U in our tests, it told rightly whether a magnet has a net moment or is an antiferromagnet in 158 of 184, missed measured ordered moments by 0.3 μB on average, and gave an order to 10 of 11 that really have none. Its competing phases and elements may have used any of our builds. Put on one zero, their energies agreed within 0.13 meV per atom in nine of ten, but about one magnetic run in fifty ended in another state."}, "notes": ["The moments are spins alone, and a site's is that within a sphere whose radius is about 0.4 of its atom's shortest bond.", "A label such as V1 counts that element's sites, in the structure's order.", "In our tests on five chlorides and bromides, the gap in r²SCAN with a U was up to 1.5 eV too narrow. We have tested no fluoride, whose gap may be several eV too narrow."], "caution": "Some of these results are doubtful; see the notes after them.", "values": {"magnetic_order": "ferromagnetic", "kind_of_order_is_decided_in_this_method": false, "net_moment_μB_per_formula_unit": 2.0, "magnetisation_T": 0.23, "site_moments_μB": {"V1": 1.52, "V2": 1.53}}, "structure": {"cell": {"a": 14.233, "b": 8.624, "c": 10.052, "beta": 96.78}, "sites": [["Li", "4e", 0, 0.1869, 0.25], ["Li", "8f", 0.0225, 0.3497, 0.5268], ["Li", "8f", 0.1415, 0.1497, 0.7759], ["Li", "8f", 0.1687, 0.3081, 0.047], ["Li", "8f", 0.202, 0.1444, 0.4296], ["V", "4a", 0, 0, 0], ["V", "8f", 0.1622, 0.4983, 0.2923], ["F", "8f", 0.0732, 0.0045, 0.1714], ["F", "8f", 0.0737, 0.1726, 0.4313], ["F", "8f", 0.0784, 0.1626, 0.9399], ["F", "8f", 0.0812, 0.4849, 0.9395], ["F", "8f", 0.09, 0.3399, 0.1923], ["F", "8f", 0.0969, 0.338, 0.6916], ["F", "8f", 0.2335, 0.3353, 0.8852], ["F", "8f", 0.2421, 0.3455, 0.3912], ["F", "8f", 0.2493, 0.0225, 0.8472]], "relaxed_in": "r²SCAN+U (U = 1 eV on V)", "starting_structure": "a measured one from the Crystallography Open Database"}, "ground_state": {"method": "r²SCAN+U", "program": "dft", "energy_above_hull_meV_per_atom": 0}, "notes_on_the_results": {"notes": ["The lowest orders that were compared lie within 1 meV per magnetic atom of each other, so in this method the crystal would order only below about 10 K, if at all, unless other pairs of spins couple more strongly.", "The magnetic order is undecided, since the lowest states are too close to rank with confidence. One of them has a net moment of 1.3 μB per formula unit, and the values are for another.", "This is the lowest state found from 22 collinear starts. With the full k-points, and relaxed only where that promised a gain, the best other state, in which the share of pairs that are opposed is none of V2–V2 at 4.59 Å, all of V1–V2 at 5.01 Å and none of V2–V2 at 5.11 Å, lies within 0.1 meV per V of it. An order that turns over less often, as with two layers up and two down, or unevenly, as with one spin in four, lies closer to parallel spins, at 0.0 meV per V with the full k-points, but isn't counted as the best other state.", "The electrons with a U may settle in several states, and this is the lowest that a search found in this cell."]}}